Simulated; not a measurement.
{"formula": "Sc3Mg2Zr3", "space_group": "Immm", "property": "Bader charges", "method": {"name": "r²SCAN, with Bader's analysis of the density", "program": "our DFT code", "known_error": "In our tests on over 100 crystals, our DFT code's and VASP's mean charges of an element differed by 0.01 e in the median, and by about 0.3 e at most, in perchlorates, where our DFT code's match a calculation with all the electrons."}, "notes": ["Sites are numbered by element in the order of the structure's list, and are given only where an element's atoms differ by 0.05 e or more.", "A Bader charge is not an oxidation state: in a salt it's usually smaller, and in an alloy it also counts how the atoms share the space.", "Our own script averages the atoms' charges, and gives any maximum of the density on a bond between two like atoms of a non-metal or metalloid to those atoms.", "Electrons between the atoms, as in an electride, count as an atom's unless the density has a maximum there.", "The remaining notes are on the crystal's structure and ground state.", "r²SCAN can give a metal moments that are too large, or that the real one lacks, and can choose the wrong order."], "structure": {"cell": {"a": 4.557, "b": 4.617, "c": 17.881}, "sites": [["Sc", "2a", 0, 0, 0], ["Sc", "4j", 0.5, 0, 0.1258], ["Mg", "4i", 0, 0, 0.2498], ["Zr", "2c", 0.5, 0.5, 0], ["Zr", "4j", 0.5, 0, 0.378]], "relaxed_in": "r²SCAN", "starting_structure": "a calculated one from the Alexandria database"}, "values": {"mean_charges_e": {"Sc": 1.05, "Mg": 0.38, "Zr": -1.31}, "charges_of_unlike_sites_e": {"Sc1": 1.1, "Sc2": 1.02, "Zr1": -0.82, "Zr2": -1.55}, "mean_basin_volumes_Å3": {"Sc": 15.4, "Mg": 17.0, "Zr": 36.0}}, "ground_state": {"method": "r²SCAN", "program": "our DFT code", "energy_above_hull_meV_per_atom": 47, "magnetic_order": "antiferromagnetic"}, "run_times": {"this_property": ["Our DFT code, r²SCAN single point with Bader charges (16 atoms, 288 k-points, spin-polarised): 79 s on 16 vCPUs (AMD EPYC)."]}}